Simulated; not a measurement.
{"formula": "Zn2SnSiN4", "space_group": "Pmn2_1", "property": "point defect", "of": {"defect": "Pr on Zn's site"}, "method": {"name": "r²SCAN supercell at one k-point, searched from several starting structures in PBEsol, corrected for its size, and set against HSE06's band edges, with the 4f electrons of Pr held in the core, as many as Pr³⁺ has", "program": "VASP 6.6.1, with our DFT code for the band edges and the permittivity, and pydefect 0.10.1 for the correction", "known_error": "This sort of defect wasn't checked systematically, but donors' levels deeper than 0.1 eV were 0.4 eV from measured ones on average, and anion vacancies' 0.6 eV; any level at which the 4f shell of Pr gains or loses an electron is missing, and so is any charge that needs one; formation energies were 0.5 eV off for Schottky and Frenkel pairs, nearly all in halides, and a like calculation of neutral oxygen vacancies was 0.8 eV off."}, "notes": ["Charges from +1 to −1 were calculated, in a supercell of 64 atoms whose images lie 10.0 Å apart. There, at one mean-value k-point, away from Γ, VASP relaxed eleven defect structures with PBEsol, and then, with r²SCAN, the best at each charge that the defect held. A relaxation stops, often at its first step in the second functional, once it is predicted to gain under 4 meV more in the first or 8 meV in the second, and that gain is counted. One that runs out of steps may have up to 50 meV left. The size correction (after Kumagai and Oba) uses a static permittivity of 9.6 to 11.1 by axis.", "The remaining notes are on the crystal's structure and ground state.", "The gap in r²SCAN is typically 20 to 30% too narrow, by our tests."], "caution": "Some of these results are doubtful; see the notes after them.", "values": {"host_band_gap_eV": 2.55, "stable_charges": [1, 0], "transition_levels": [{"charges": "+1/0", "above_valence_band_eV": 2.52, "below_conduction_band_eV": 0.03, "kind": "shallow donor"}], "formation_energy_with_fermi_level_at_valence_band_top_eV": {"+1": 0.85, "0": 3.37}, "formation_energy_with_fermi_level_in_mid_gap_eV": 2.12, "growth_for_these_energies": {"chemical_potentials_from_elements_at_0_K_eV": {"Pr": -3.27, "Zn": 0.0}, "in_equilibrium_with": ["the phases into which the crystal would decompose, in its place", "elemental Sn", "elemental Zn", "solid ZnSnN₂ from the Materials Project", "solid PrZn₁₃ (structure by analogy)"]}}, "structure": {"cell": {"a": 6.348, "b": 5.623, "c": 5.256}, "sites": [["Zn", "4b", 0.2486, 0.1654, 0], ["Sn", "2a", 0, 0.347, 0.5001], ["Si", "2a", 0, 0.6733, 0.0013], ["N", "2a", 0, 0.3771, 0.8934], ["N", "2a", 0, 0.6765, 0.3331], ["N", "4b", 0.2246, 0.8224, 0.8881]], "relaxed_in": "r²SCAN", "starting_structure": "a calculated one from the Alexandria database"}, "ground_state": {"method": "r²SCAN", "program": "our DFT code", "energy_above_hull_meV_per_atom": 21, "magnetic_order": "none"}, "notes_on_the_results": {"notes": ["Aligned by the mean electrostatic potential, HSE06's valence-band top lies 0.69 eV below r²SCAN's, and its conduction-band bottom 0.24 eV above r²SCAN's, whose gap is 1.63 eV with the supercell's settings. These values leave out spin–orbit coupling, which hardly changes the ground state's gap. Unless it is said below, a deep level stays put while those edges move, so its depth changes by that edge's shift.", "The level (+1/0) is shallow: no deeper state of its electron was found by a search that began in PBEsol, and a hydrogen-like model with a calculated band mass of 0.23 free-electron masses binds it by roughly 0.029 eV.", "At a charge of +1, it has 4 N at 2.28 to 2.32 Å, where Zn had 4 N at 2.02 to 2.05 Å.", "By these energies the crystal can't form from N₂ at 1000 K and 1 bar (−1.03 eV for N), so, of the growths that its competing phases allow, the one that needs the least of that gas is taken, whether or not it is the best. These energies put the crystal 21 meV per atom above its competing phases of other formulas, which is within the functional's error, so it is taken as level with them, which narrows the chemical potentials' range or fixes them.", "The 4f electrons of Pr are held in the core, so any band edge, level or trapping that they would bring is left out. At a charge of −1 the extra electrons spread widely from each of the search's usual starting structures that settled in PBEsol, whose conduction band lies too low. So four distorted starting structures were relaxed again at a k-point where that band lies 0.55 eV higher. The lowest structure that kept those electrons localised was relaxed in r²SCAN at the usual k-point, and kept them there too.", "With the Fermi level at the valence-band top, the formation energy is 7.08 eV at a charge of −1. By these runs that charge is never stable, and in a larger cell the defect may not keep it.", "The supercell's shape and volume were held, and the strain around this Pr reaches its images, so the formation energies may be too high or too low.", "Only the nearest neighbours are listed, so longer bonds may be left out. HSE06 often makes so wide a gap too narrow, by a few tenths of an eV or, in the widest, by over 2 eV, so levels may lie further from one edge or both than is given, and one just inside the true gap may be missed. The edges' error also passes into the formation energies of charged states, and of those with a shallow or localised carrier."]}, "run_times": {"this_property": ["Our DFT code, r²SCAN single point (16 atoms, 48 k-points): 18 s on 4 vCPUs (Intel Xeon Platinum 8124M).", "Our DFT code, HSE06 single point (16 atoms, 54 k-points): 41 s on 16 vCPUs (AMD EPYC).", "Our DFT code, r²SCAN single point with band energies (16 atoms, 108 k-points, bands at 4 k-points): 18 s on 4 vCPUs (AMD EPYC).", "Our DFT code, r²SCAN DFPT Γ-point phonons, permittivity and Born charges with their ground state (16 atoms, 96 k-points, further k-points of its own for the field's response): 69 s on 16 vCPUs (AMD EPYC).", "pydefect, finite-size charge corrections, 14 runs: 2 to 3 s each on 4 vCPUs (AMD EPYC), summing to 31 s.", "Its runs, timed or not, include those on the perfect crystal, and any on an element, but not those behind its hull of competing phases."]}}